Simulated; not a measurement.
{"formula": "AgFeSe2", "space_group": "I-42d", "property": "relaxed structure and ground state", "method": {"name": "r²SCAN-L", "program": "VASP 6.6.1", "in_general": "The crystal is relaxed with density functional theory in VASP, a plane-wave PAW code, using r²SCAN-L, a meta-GGA functional that takes the density's Laplacian in place of the orbitals' kinetic energy, with spin. DFT starts from a learned potential's guess (PET-MAD or PET-OMat) where that lies near the starting structure, and from the starting structure too where the guess goes far. A few collinear magnetic orders are tried wherever a moment survives, and the relaxation keeps the starting symmetry unless such an order lowers it. All this is at 0 K, for perfectly ordered crystals, without zero-point energy, spin–orbit coupling, a Hubbard U or long-range dispersion forces. VASP gives the energies, forces and stresses, and our own optimiser moves the atoms and the cell, with the stress corrected for the finite cutoff. With moments it converges badly in VASP at these settings. In our tests on 16 small magnets a tenth of its runs failed, and only four crystals had a result after four or more hours on 16 CPUs. Four elements that it doesn't take here converged in it to energies that seem too low by over 0.1 eV per atom, and a compound could do the same.", "caveats": ["In our tests this functional took one or more elements, which it isn't run on, to energies that seem too low by over 0.1 eV per atom. A compound could do the same."]}, "structure": {"cell": {"a": 5.941, "c": 11.027}, "sites": [["Ag", "4a", 0, 0, 0], ["Fe", "4b", 0, 0, 0.5], ["Se", "8d", 0.2924, 0.25, 0.125]], "relaxed_in": "r²SCAN-L", "starting_structure": "a calculated one from the Alexandria database", "before_relaxation": {"space_group": "I-42d", "cell": {"a": 5.92, "c": 11.084}, "sites": [["Ag", "4a", 0, 0, 0], ["Fe", "4b", 0, 0, 0.5], ["Se", "8d", 0.2869, 0.25, 0.125]]}}, "values": {"volume_Å3_per_atom": 24.33, "density_g_per_cm3": 5.49, "formation_energy_eV_per_atom": -0.267, "band_gap_eV": 0.41, "least_direct_gap_eV": 0.74, "magnetic_order": "antiferromagnetic", "net_spin_moment_μB_per_formula_unit": 0.0, "largest_atomic_spin_moment_μB": 3.27}, "notes_on_the_results": {"notes": ["Relaxed AgFeSe₂: space group I-42d, 8 atoms in the primitive cell, 24.33 Å³ per atom, 5.49 g/cm³", "Neighbours: Ag has 4 Se at 2.67 Å [AgSe₄ tetrahedron, angles 105 to 118°]. Fe has 4 Se at 2.37 Å [FeSe₄ tetrahedron]. Se has 2 Fe at 2.37 Å (117° apart) and 2 Ag at 2.67 Å.", "Formation energy: −0.267 eV per atom, from fcc Ag (space group Fm-3m), ferromagnetic bcc Fe (space group Im-3m) and trigonal Se (space group P3_121).", "Magnetism: antiferromagnetic, with no net moment. Spins are opposed in all of the Fe–Fe pairs at 4.05 Å. The spins form alternating (001) layers, 2.8 Å apart. The moments within atomic spheres, whose radii are about 0.4 of each atom's shortest bond and so grow with it, are Fe ±3.27 μB.", "This is the lowest state found from ten collinear starts. On the structure relaxed from parallel spins, rougher runs with fewer k-points give the states these energies in meV per Fe, by the share of Fe–Fe pairs that are opposed: this order (all at 4.08 Å and none at 5.95 Å), −416; 3/4 at 4.08 Å and half at 5.95 Å, −333; half at 4.08 Å and none at 5.95 Å, −237; half at 4.08 Å and all at 5.95 Å, −221; parallel, 0. The list leaves out further states, from −137 up. In the list, the state at 0 is a metal.", "Band gap (r²SCAN-L): 0.41 eV, indirect, from the zone-boundary point k = (0.5, 0.5, 0) to the zone-boundary point k = (0, 0, 1). The least direct gap is 0.74 eV, at the zone-boundary point k = (0.5, 0.5, 0). Here k is in the reciprocal axes of the conventional cell."]}, "run_times": {"this_calculation": ["The learned potential PET-OMat, first guess at the structure, which DFT may not use (8 atoms): 9 s on 4 vCPUs (AMD EPYC).", "VASP, r²SCAN-L single point, 6 runs (8 atoms, light settings): from 3.0 min (147 k-points) to 44 min (75 k-points, spin-polarised) on 4 vCPUs, summing to 81 min.", "VASP, r²SCAN-L single point, 9 runs (spin-polarised): from 11 min (8 atoms, 75 k-points, light settings) to 32 min (16 atoms, 64 k-points, light settings) on 16 vCPUs, summing to 2.6 h.", "The learned potential PET-OMat, finite-difference Hessian to precondition DFT's relaxation, 4 runs (8 atoms): 8 to 10 s each on 4 vCPUs (AMD EPYC), summing to 36 s.", "VASP, r²SCAN-L relaxation, 4 runs (8 atoms, spin-polarised): from 22 min (75 k-points, 5 steps) to 2.6 h (4×4×4 k-mesh, 10 steps) on 16 vCPUs, summing to 5.1 h.", "VASP, r²SCAN-L single point, with its SCF unconverged, 3 runs (8 atoms, 75 k-points, spin-polarised, light settings): 69 to 70 min each on 4 vCPUs, summing to 3.5 h.", "VASP, r²SCAN-L single point, with its SCF unconverged, 2 runs (8 atoms, 245 k-points, spin-polarised): 49 min each on 16 vCPUs (Intel Xeon).", "VASP, check of an input that wasn't run, unfinished, 2 runs: 2 s each on 4 vCPUs (Intel Xeon).", "VASP, check of an input that wasn't run, unfinished: 2 s on 16 vCPUs (AMD EPYC).", "VASP, r²SCAN-L single point with band energies, 3 runs (8 atoms, 5×5×5 k-mesh, bands at 117 k-points, spin-polarised): 20 to 30 min each on 16 vCPUs (AMD EPYC), summing to 76 min.", "Together these used 189 vCPU-hours."]}}